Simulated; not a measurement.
{"formula": "CuMgCoF6", "space_group": "C2/c", "property": "orbital make-up of the electronic states", "method": {"name": "r²SCAN+U (U = 2.3 eV on Co), with Löwdin's projections of the states", "program": "our DFT code", "known_error": "In our tests on eleven compounds of Cr to Ni, VASP's U, which acts on other orbitals than our DFT code's, gave the d states 1 to 9 points more of the valence edge, in one made the lowest empty state another band's, and moved the d states' centre up by up to 0.4 eV and the anion's p down by up to 0.6 in the five where those were compared, while another choice of orbitals often changes a share by 10 to 60% of itself."}, "notes": ["Our DFT code projects the states on free atoms' orbitals, made orthogonal by Löwdin's method, and our own script averages over energy, so counts and shares are approximate.", "A shell's centre is the mean energy of the middle 80% of its filled states, over all its element's atoms, and its marks are the means around their 10% and 90% points. Its count includes its share of the bonds, so a formally empty shell has one too.", "What a shell has below the lowest energy that is counted, as in the 2s bands of N, O and F, is left out, so its count can be short.", "Energies are from the valence-band top, and states are counted down to −12 eV. A shell may have gaps between its marks, so its centre is a mean and needn't be a level. Weight in a distant band can pull a mark far out, and the centre too.", "The U lowers the filled states of the shell that it acts on and raises the empty ones, so these figures depend on its size.", "The shares of the highest filled and the lowest empty state are means over any states that are degenerate with them. Those within 0.3 eV can differ, since a flatter band nearby can outweigh that state.", "The rest of the states lies in shells that aren't named, such as most elements' outer s, or in no orbital, as between the atoms. Most metals' empty p shells aren't projected on, so their neighbours' counts and shares take in part of that weight.", "The remaining notes are on the crystal's structure and ground state.", "r²SCAN+U can choose the wrong magnetic order, or give one to a crystal that really has none."], "caution": "The crystal's structure or ground state is in some doubt; see the notes after the results.", "structure": {"cell": {"a": 5.109, "b": 8.927, "c": 8.786, "beta": 91.08}, "sites": [["Cu", "4a", 0, 0, 0], ["Mg", "4e", 0, 0.3213, 0.25], ["Co", "4e", 0, 0.6545, 0.25], ["F", "8f", 0.1554, 0.1525, 0.375], ["F", "8f", 0.1718, 0.4864, 0.3708], ["F", "8f", 0.1814, 0.1826, 0.8654]], "relaxed_in": "r²SCAN+U (U = 2.3 eV on Co)", "starting_structure": "a calculated one from the Alexandria database"}, "values": {"filled_shells": {"Cu 3d": {"electrons_per_atom": 9.1, "centre_eV": -2.12, "lower_mark_eV": -5.1, "upper_mark_eV": -0.7}, "Co 3d": {"electrons_per_atom": 7.1, "centre_eV": -2.48, "lower_mark_eV": -5.7, "upper_mark_eV": -0.5}, "F 2p": {"electrons_per_atom": 5.8, "centre_eV": -4.31, "lower_mark_eV": -6.1, "upper_mark_eV": -2.3}}, "shares_within_0.3_eV_of_the_valence_band_top_percent": {"Cu 3d": 70, "F 2p": 21, "Co 3d": 8, "the rest": 2}, "shares_within_0.3_eV_of_the_conduction_band_bottom_percent": {"Cu 3d": 77, "F 2p": 19, "Co 3d": 1, "the rest": 3}, "shares_of_the_highest_filled_state_percent": {"Cu 3d": 64, "F 2p": 26, "Co 3d": 7, "the rest": 2}, "shares_of_the_lowest_empty_state_percent": {"Cu 3d": 80, "F 2p": 16, "the rest": 4}, "other_spins_edge_below_the_valence_band_top_eV": 0.27, "other_spins_edge_above_the_conduction_band_bottom_eV": 2.64, "top_and_bottom_have_opposite_spins": false}, "ground_state": {"method": "r²SCAN+U", "program": "our DFT code", "energy_above_hull_meV_per_atom": 59, "magnetic_order": "ferrimagnetic", "kind_of_order_is_decided_in_this_method": false}, "notes_on_the_results": {"notes": ["The remaining notes are on the crystal's structure and ground state.", "The crystal's relaxation began in space group P-31c with 18 atoms in the primitive cell, and didn't keep that symmetry.", "The magnetic order is undecided, since the lowest states are too close to rank with confidence.", "The electrons with a U may settle in several states, and this is the lowest that a search found in this cell.", "The crystal has moments on Cu, which has no U, and in our tests on such compounds the gap in r²SCAN+U was typically a third of HSE06's."]}, "run_times": {"this_property": ["Our DFT code, r²SCAN+U single point with density of states (36 atoms, 45 k-points, 539-point k-mesh for the density of states, spin-polarised): 13 min on 16 vCPUs (AMD EPYC)."]}}